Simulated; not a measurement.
{"property": "adsorption energy", "adsorbate": "RuCp2", "adsorbate_name": "bis(cyclopentadienyl)ruthenium", "adsorbate_formula": "C10H10Ru", "surface": "bare NiAl(110)", "series": ["Adsorption of the compounds MCp2 on bare NiAl(110), changing the central atom M", "Adsorption of RuCp2 on bare silicides and aluminides, changing the compound"], "definition": "The energy of the slab with one adsorbate, less those of the relaxed clean slab and the free adsorbate, so that a negative one means binding. It has no zero-point, thermal or spin–orbit term.", "method": "Plane-wave PAW DFT, with a dipole correction and Gaussian smearing of 0.2 eV, extrapolated to none. r²SCAN+rVV10 relaxed the slabs at a cutoff of 570 eV with a shifted 2×2 mesh, and their energies are single points with a Γ-centred 3×3 mesh. rev-vdW-DF2 and vdW-DF2 each relaxed the lowest structure and its references again, with no search of its own (so a looser form may be lower in it) and with the slab scaled to its own lattice, at 510 eV (570 for vdW-DF2). The free adsorbate is in a box, at Γ with 0.01 eV of smearing, relaxed from a conformer that the learned potential OrbMol chose. The DFT code's cutoffs are the middle of a smooth edge, and its single points have its search for lower electronic states. The slab's runs have no spin, and that with the adsorbate was tested for a magnetic state.", "slab": "The slab was cut from the bulk crystal, with 4 atomic layers. The lowest 2 are held at the bulk's places. Its cell has 32 Ni and 32 Al, and one adsorbate on one side, which is 1.08 per nm².", "search": "The learned potential PET-MAD with D3 and another learned potential proposed poses from 240 starts and 48 further moves. DFT took a few steps in 14 trials, and went on to relax 3. The search was for the whole molecule, and didn't look for its reactions, whose products may lie much lower. A further search with PET-MAD, from 80 more starts, let the molecule's ligands slip on its metal, and DFT's trials include its best whole poses. Starts were put in contact, so a barrier may lie between the gas and a structure here.", "known_errors": "Against 16 measured energies of NH₃ and small organic molecules on Cu, Ag, Au and Pt, r²SCAN+rVV10 failed our check. It missed them by 0.22 eV on average (31% of their mean), always binding too strongly, and changes between like cases by 0.22 eV (42%). The other methods' errors in the energies were 11% in rev-vdW-DF2, 34% in vdW-DF2 and 55% in RPBE (4 cases). None of those adsorbates had Ru. Against the RPA on its own structures, on Cu, Ru, Mo and TiN, r²SCAN+rVV10 bound molecules more strongly by 0.42 eV on average (44%, in 38 cases), and atoms and radicals by 0.45 eV (12%, in 17). rev-vdW-DF2 did so by 21% and 13%. In 70 random cases, two searches that were at least as thorough as this one differed by over 0.05 eV in five (by up to 1.2 eV, or about 50%), and in a sixth only one of them found a minimum with the molecule whole. So a lower structure is missed in a few per cent or more. In 25 cases, 1.3 to 2 times the area moved the energy by 0.02 eV on average (1%), and 0.19 at most. On ten metallic faces two more held layers moved CO's and O's energies by 0.06 eV on average (2%), and by 0.13 at most.", "adsorption_energy_eV": {"r²SCAN+rVV10": -0.63, "rev-vdW-DF2": -0.56, "vdW-DF2": -0.52}, "agreement": "The 3 functionals agree on the sign. They span 0.11 eV, or 17% of r²SCAN+rVV10's value.", "log10_of_the_desorption_rate_per_s": {"about": "Only an estimate, which takes the binding energy for the barrier. Its prefactor of 1e16 per second is assumed, and could be off by two or three powers of ten. Each 0.1 eV of error in the energy is about another, and r²SCAN+rVV10 mostly binds too strongly, so the true rate is probably higher, and may lie outside the range. A reaction may come first.", "150 °C": {"r²SCAN+rVV10": 8, "range_over_the_functionals": [8, 10]}, "300 °C": {"r²SCAN+rVV10": 10, "range_over_the_functionals": [10, 11]}}, "in_r²SCAN+rVV10": {"geometry": {"about": "A bond here is a distance within 0.4 Å of the sum of two covalent radii, or 0.3 Å with H.", "binding": "No atom of it is within bonding distance of the surface, and it has no ordinary hydrogen bond.", "pair_that_comes_nearest_to_a_bond_ang": {"adsorbate H to surface Ni": 2.74}, "height_of_its_lowest_C_over_the_outermost_Al_and_Ni_ang": 3.52, "its_most_changed_bonds_free_and_adsorbed_ang": {"Ru–C": [[2.177, 2.194], [2.177, 2.194], [2.177, 2.193], [2.177, 2.193]]}, "largest_move_in_the_slab_but_for_H_ang": {"Al": 0.02}, "shortest_distance_to_its_periodic_images_ang": 4.71}, "parts_of_the_energy_eV": {"straining_the_slab": 0.0, "straining_the_adsorbate": 0.02, "between_its_periodic_images_without_the_slab": -0.03, "joining_the_two_in_those_shapes": -0.62}, "rVV10's_term_within_the_whole_eV": -0.45, "bader_charges_e": {"net_on_the_adsorbate's_atoms": -0.04}, "dipole_of_the_free_adsorbate_debye": 0.0, "work_function_clean_and_covered_eV": [4.87, 4.31], "d_band_centre_of_the_clean_site_from_the_fermi_level_eV": {"Ni": -1.65}, "other_relaxed_structures": [{"binding": "No atom of it is within bonding distance of the surface, and it has no ordinary hydrogen bond.", "energy_from_the_same_zero_eV": -0.56}], "structure": {"about": "In Å, from the slab's nearest atom, with z along the outward normal.", "cell_ang": [[11.43, 0.0, 0.0], [-5.715, 8.082, 0.0], [0.0, 0.0, 27.0]], "adsorbate": ["Ru 1.36 -2.01 4.55", "C 0.66 -0.16 3.62", "C 2.09 -0.15 3.64", "C 2.51 -0.22 5.01", "C 1.34 -0.26 5.83", "C 0.19 -0.22 4.97", "H 0.04 -0.10 2.74", "H 2.74 -0.10 2.78", "H 3.53 -0.23 5.36", "H 1.32 -0.30 6.90", "H -0.84 -0.23 5.28", "C 2.09 -3.87 3.65", "C 0.67 -3.88 3.63", "C 0.20 -3.81 4.97", "C 1.34 -3.77 5.83", "C 2.51 -3.80 5.01", "H 2.74 -3.93 2.78", "H 0.04 -3.93 2.74", "H -0.83 -3.80 5.29", "H 1.33 -3.72 6.91", "H 3.54 -3.79 5.36"], "nearest_atoms_of_the_slab": ["Ni 0.00 0.00 0.00", "Ni 0.00 -4.04 0.00", "Ni 2.86 0.00 0.00", "Ni 2.86 -4.04 0.00", "Al 1.43 -2.02 0.22", "Al -1.43 -2.02 0.20", "Al 4.29 -2.02 0.20", "Al 1.43 2.02 0.20", "Al 1.43 -6.07 0.20", "Al -1.43 2.02 0.20", "Al -1.43 -6.06 0.20"]}}, "as_the_other_functionals_relaxed_it": {"rev-vdW-DF2": {"lattice_longer_by_percent": 0.8, "distance_from_its_H_to_Ni_ang": 2.77}, "vdW-DF2": {"lattice_longer_by_percent": 2.8, "distance_from_its_H_to_Ni_ang": 2.99}}, "orbital_levels_from_the_vacuum_eV": {"about": "An empty level within 1.2 eV of the vacuum is left out.", "r²SCAN+rVV10": {"free_adsorbate": {"highest_filled": -4.82}}}, "runs_below": "They are those on the slab with its adsorbate, and any that ran out of memory. The references' had like inputs, and are left out with their warnings. The first steps were stopped after six on purpose, which the DFT code can call a failure.", "run_times": ["relaxations with a learned potential, and not DFT (85 atoms): 18 s on one shared H100.", "search for poses with the learned potential PET-MAD-S 1.6.0 and D3, 2 runs (85 atoms): 1,023 to 1,264 s each on 16 vCPUs (AMD EPYC).", "r²SCAN+rVV10 first steps from several poses in the DFT code, 4 runs (85 atoms): 236 to 771 s each on 8 vCPUs (AMD EPYC, Intel Xeon).", "r²SCAN+rVV10 relaxation, 2 runs (85 atoms): 69 to 82 s each on 8 vCPUs (AMD EPYC, Intel Xeon).", "r²SCAN+rVV10 single point (85 atoms): 572 s on 16 vCPUs (AMD EPYC).", "r²SCAN+rVV10 single point, 2 runs (85 atoms): 241 to 463 s each on 8 vCPUs (AMD EPYC, Intel Xeon).", "rev-vdW-DF2 relaxation (85 atoms): 108 s on 8 vCPUs (AMD EPYC).", "rev-vdW-DF2 single point (85 atoms): 82 s on 8 vCPUs (AMD EPYC).", "vdW-DF2 relaxation (85 atoms): 749 s on 8 vCPUs (AMD EPYC).", "vdW-DF2 single point (85 atoms): 93 s on 8 vCPUs (AMD EPYC)."]}